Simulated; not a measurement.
{"title": "SiH₄(g) → SiH₃* + H*, at the two atoms of one dimer (bare Ge and bare Ge) on Ge(001)-2×1, strained by +1.5% in its plane", "sort": "dissociative adsorption", "process": "epitaxy on Ge from the vapour, or its doping, pretreatment or contamination", "equation": "SiH₄(g) → SiH₃* + H*", "surface": "Ge(001)-2×1, strained by +1.5% in its plane: rows of dimers, eight to a cell. It is clean. The site is the two atoms of one dimer (Ge and Ge), which are bare. In the equation, * marks a group on the surface.", "molecules": ["silane"], "series": [{"series": "dissociative adsorption, as the strain changes (reaction: SiH₄(g) → SiH₃* + H*; crystal: Ge; face: (001)-2×1; cover of the other sites: none; at the two atoms of one dimer (bare Ge and bare Ge))", "what_changes": "the strain", "here": "strained by +1.5% in its plane"}, {"series": "dissociative adsorption, as the crystal changes (reaction: SiH₄(g) → SiH₃* + H*; face: (001)-2×1; cover of the other sites: none; site: the two atoms of one dimer; strain: strained by +1.5% in its plane)", "what_changes": "the crystal", "here": "Ge, at the two atoms of one dimer (bare Ge and bare Ge)"}, {"series": "dissociative adsorption, as the reaction changes (crystal: Ge; face: (001)-2×1; cover of the other sites: none; strain: strained by +1.5% in its plane; at the two atoms of one dimer (bare Ge and bare Ge))", "what_changes": "the reaction", "here": "SiH₄(g) → SiH₃* + H*"}], "method": {"slab": "The slab has 7 atomic layers, and was built, before its strain, at the bulk's r²SCAN+rVV10 lattice constants. Its lowest two layers are held, as is the underside's ending of H. The top's reconstruction and cover were chosen, and weren't tested against others. For this record DFT relaxed all but the 64 held atoms of the slab's 144 (Ge₁₁₂H₃₂), in a periodic cell of 16.24 by 16.24 Å at 90° (2.64 nm²) that is 25 Å high.", "dft": "Plane-wave PAW DFT in our DFT code, with a cutoff of 510 eV (around which the plane waves fade out), the single k-point (0.25, 0.25), Gaussian smearing of 0.02 eV and a dipole correction. Each gas is one molecule in a box, at the same cutoff. Structures were converged on r²SCAN+rVV10's own forces, to 0.03 eV/Å unless a doubt says otherwise, by our optimiser, in which a learned potential only chooses the next point. Each energy is then a single point with a search for lower electronic states, magnetic ones included. The values in HSE06-D3(BJ), rev-vdW-DF2 and RPBE are such single points on r²SCAN+rVV10's structures, and not those methods' own minima or saddles. RPBE has no dispersion term, so can put a state that dispersion binds, as it does a large adsorbed molecule, far too high.", "search": "Paths were searched with the potential PET-MAD (PET-MAD-S 1.6, learned from r²SCAN without spin), with D3(BJ) added. From 2 choices of reacting atoms it relaxed 204 poses with the bonds half made, tried to climb from 19 of them to saddles, and drove the bonds from 20 other starts, and found 14 paths, repeats included. Some of those tries were on this slab with its other bare atoms of group IV capped by H, since the potential can let them catch the fragments. A saddle from there was only a first guess on the bare slab. 2 of the lowest paths were then tried in DFT. The record gives one that runs downhill from the gas if there is one, and otherwise the lowest, preferring those without side reactions. Each saddle has a negative curvature in DFT, and was followed down on both sides. A lower path, or another reaction altogether, may exist. Any barrier between the gas and the path's start wasn't searched for in DFT.", "zero_point_terms": "They are harmonic, from the vibrations of 11 atoms at and around the reacting bonds, with all the others held. Each is for r²SCAN+rVV10's own states, and needn't suit a method whose value is between others.", "warnings": "The optimiser's points go through the program's interface for dynamics, which can warn of a trajectory's energy whenever the search jumps to an unrelated structure. A real change of electronic state at a given structure shows against its single point, and is then listed as a doubt."}, "known_errors": ["This sort of step missed our check against measurements. Against 3 measured activation energies of hydrides' and HCl's sticking on Si(001) and Ge(001), with zero-point terms added and the lowest of our mechanisms for each, r²SCAN+rVV10 was off by 0.33 eV on average (98% of their mean size), and too low in each. On the same structures the error was 0.26 eV (77%) in HSE06-D3(BJ), 0.21 eV (62%) in rev-vdW-DF2, 0.19 eV (57%) in RPBE. An apparent activation energy of sticking is only a rough measure of the saddle's energy from the gas.", "In 94 random steps of this kind, a second search with two to four times the tries found a path more than 0.1 eV lower, or one with no barrier, in 6, where barriers averaged 1.0 eV. Six slower ones hadn't ended, and neither search can find a mechanism that wasn't among its routes.", "On our structures, mostly of non-metals, VASP's single points repeated 133 of r²SCAN+rVV10's barriers to 0.008 eV on average (1% of their mean size), and 159 reaction energies to 0.012 eV (1%). A finer k-mesh moved such values by under 0.01 eV on average (under 1%), and by 0.17 eV at most.", "Energies are electronic ones, extrapolated to no smearing, with no zero-point, thermal or entropy terms and no spin–orbit coupling. They hold for this slab and coverage, and the slab's size wasn't varied for this case."], "reacting_bonds": {"site_and_mechanism": "SiH₃ goes to a surface Ge atom and H to the other", "bonds_to_form": ["Si145–Ge12", "H146–Ge11"], "bonds_to_break": ["Si145–H146"]}, "outcome": "One saddle was found on the path.", "values": [{"quantity": "barrier", "definition": "The energy of the saddle less that of the adsorbed complex. The path itself starts 0.05 eV above the latter, and no barrier between those two was calculated.", "eV": {"r²SCAN+rVV10": 0.53, "HSE06-D3(BJ)": 0.64, "rev-vdW-DF2": 0.64, "RPBE": 0.51}, "agreement": "The slab's 3 methods with dispersion span 0.11 eV, or 21% of r²SCAN+rVV10's value.", "zero_point_term_to_add_eV": {"r²SCAN+rVV10": -0.05}}, {"quantity": "saddle's energy from the gas", "definition": "The energy of the saddle less that of the reactants apart. It's negative where the saddle lies below the gas's level.", "eV": {"r²SCAN+rVV10": 0.16, "HSE06-D3(BJ)": 0.17, "rev-vdW-DF2": 0.35, "RPBE": 0.7}, "agreement": "The slab's 3 methods with dispersion agree on the sign, and span 0.19 eV, or 119% of r²SCAN+rVV10's value. RPBE, without dispersion, has the same sign as r²SCAN+rVV10.", "zero_point_term_to_add_eV": {"r²SCAN+rVV10": -0.02}}, {"quantity": "reverse barrier", "definition": "The energy of the saddle less that of the path's end.", "eV": {"r²SCAN+rVV10": 1.71, "HSE06-D3(BJ)": 1.76, "rev-vdW-DF2": 1.52, "RPBE": 1.55}, "agreement": "The slab's 3 methods with dispersion span 0.24 eV, or 14% of r²SCAN+rVV10's value.", "zero_point_term_to_add_eV": {"r²SCAN+rVV10": -0.06}}, {"quantity": "largest rise", "definition": "Each method's own largest rise from one state to a later one, between the reactants and the products, among the states that it calculated. In r²SCAN+rVV10 it's from the adsorbed complex to the saddle.", "eV": {"r²SCAN+rVV10": 0.53, "HSE06-D3(BJ)": 0.64, "rev-vdW-DF2": 0.64, "RPBE": 0.7}, "agreement": "The slab's 3 methods with dispersion span 0.11 eV, or 21% of r²SCAN+rVV10's value.", "zero_point_term_to_add_eV": {"r²SCAN+rVV10": -0.05}}, {"quantity": "adsorption energy", "definition": "The energy of the adsorbed complex less that of the reactants apart. It's negative where the gas binds, before it reacts. Only places near the reacting sites were searched.", "eV": {"r²SCAN+rVV10": -0.37, "HSE06-D3(BJ)": -0.48, "rev-vdW-DF2": -0.29, "RPBE": 0.19}, "agreement": "The slab's 3 methods with dispersion agree on the sign, and span 0.19 eV, or 51% of r²SCAN+rVV10's value. RPBE, without dispersion, has the opposite sign to r²SCAN+rVV10.", "zero_point_term_to_add_eV": {"r²SCAN+rVV10": 0.03}}, {"quantity": "reaction energy", "definition": "The energy of the path's end less that of the reactants apart. It's negative where the step releases energy. The product is the minimum in which this path ends, and may not be the lowest.", "eV": {"r²SCAN+rVV10": -1.55, "HSE06-D3(BJ)": -1.6, "rev-vdW-DF2": -1.17, "RPBE": -0.85}, "agreement": "The slab's 3 methods with dispersion agree on the sign, and span 0.43 eV, or 28% of r²SCAN+rVV10's value. RPBE, without dispersion, has the same sign as r²SCAN+rVV10.", "zero_point_term_to_add_eV": {"r²SCAN+rVV10": 0.04}}], "rate_constants": {"about": "log₁₀ of rates in s⁻¹ over one saddle at one site, by harmonic transition-state theory. Each takes its method's energies, and r²SCAN+rVV10's quantum vibrations of the atoms that the zero-point terms cover, with those under 50 cm⁻¹ raised to that. The spread is that of the methods with dispersion. It isn't the whole error, since tunnelling, other paths, anharmonic motion and the other atoms' entropy are left out. None is given where a barrier is too low for the theory, or from a molecule that the method binds by under 3kT. They haven't been checked against measurements, and aren't rates of growth or etching.", "tables": [{"of": "From the gas over the saddle. It's for a free site and an ideal gas at 1 Torr, and holds while adsorbed molecules mostly desorb again. None is given where they would mostly fill the site.", "rates": [{"celsius": 300, "log10_per_second": {"r²SCAN+rVV10": 1.4, "HSE06-D3(BJ)": 1.3, "rev-vdW-DF2": -0.3, "RPBE": -3.4}, "spread_in_decades": 1.7}, {"celsius": 400, "log10_per_second": {"r²SCAN+rVV10": 1.7, "HSE06-D3(BJ)": 1.6, "rev-vdW-DF2": 0.2, "RPBE": -2.4}, "spread_in_decades": 1.5}, {"celsius": 500, "log10_per_second": {"r²SCAN+rVV10": 1.9, "HSE06-D3(BJ)": 1.8, "rev-vdW-DF2": 0.6, "RPBE": -1.7}, "spread_in_decades": 1.3}]}, {"of": "From the adsorbed complex over the saddle. The molecule can desorb instead, so this doesn't rank gases by how readily they react.", "rates": [{"celsius": 300, "log10_per_second": {"r²SCAN+rVV10": 7.8, "HSE06-D3(BJ)": 6.8, "rev-vdW-DF2": 6.8, "RPBE": null}, "spread_in_decades": 1.0}, {"celsius": 400, "log10_per_second": {"r²SCAN+rVV10": 8.5, "HSE06-D3(BJ)": 7.6, "rev-vdW-DF2": 7.6, "RPBE": null}, "spread_in_decades": 0.9}, {"celsius": 500, "log10_per_second": {"r²SCAN+rVV10": 8.9, "HSE06-D3(BJ)": 8.2, "rev-vdW-DF2": 8.2, "RPBE": null}, "spread_in_decades": 0.7}]}, {"of": "Backwards from the path's end over the saddle.", "rates": [{"celsius": 300, "log10_per_second": {"r²SCAN+rVV10": -1.9, "HSE06-D3(BJ)": -2.4, "rev-vdW-DF2": -0.2, "RPBE": -0.5}, "spread_in_decades": 2.2}, {"celsius": 400, "log10_per_second": {"r²SCAN+rVV10": 0.3, "HSE06-D3(BJ)": -0.1, "rev-vdW-DF2": 1.7, "RPBE": 1.5}, "spread_in_decades": 1.8}, {"celsius": 500, "log10_per_second": {"r²SCAN+rVV10": 2.0, "HSE06-D3(BJ)": 1.6, "rev-vdW-DF2": 3.2, "RPBE": 2.9}, "spread_in_decades": 1.6}]}]}, "notes": ["HSE06-D3(BJ)'s values are less sure, since the program warned of the adsorbed complex (dispersion reference change)."], "states": {"about": "All of these are r²SCAN+rVV10's, unless a key names another method. An atom's number is its place in the cell, and a bonded neighbour is any atom within about 1.3 times the sum of the covalent radii, which at a saddle can be a mere contact. Energies count from the surface before the step, with any arriving gas far away. An imaginary wavenumber is from DFT's curvature along a direction that the optimiser's model gave, so its size is a lower limit. Stiff vibrations are the harmonic ones above 1300 cm⁻¹, of the atoms around the reacting bonds alone. Bader's charges are left out where their basins were doubtful, and on a slab with covalent bonds between like atoms, where their signs can mislead. Löwdin's are on another scale, and are too positive by the electrons that their orbitals miss, as their mean shows. A slab's gap and edges are those of the whole thin slab at its k-points, surface states and underside included, so they aren't the material's own. Those points omit Γ, so they can overstate even the slab's gap, and serve only to compare states. Where a molecule has no bound empty level, its LUMO is a state of its box. The dipole is the whole cell's, and is positive where its positive end is on top.", "in_order": [{"state": "the surface before the step", "is": "a minimum", "bonded_neighbours_Å": {"Ge11": "Ge23 2.46, Ge27 2.46, Ge12 2.54", "Ge12": "Ge11 2.54, Ge24 2.54, Ge28 2.54"}, "loewdin_charges_e": {"Ge11": 0.2, "Ge12": -0.09, "mean of all atoms": 0.03}, "gap_eV": {"r²SCAN+rVV10": 0.62, "HSE06-D3(BJ)": 0.96}, "band_edges_from_the_vacuum_eV": {"r²SCAN+rVV10": {"highest_filled": -5.13, "lowest_empty": -4.51}, "HSE06-D3(BJ)": {"highest_filled": -5.22, "lowest_empty": -4.25}}, "dipole_e_Å": -0.1}, {"state": "the arriving gas", "is": "a molecule of SiH₄", "lengths_Å": {"Si145–H146": 1.48}, "stiff_vibrations_per_cm": [2237, 2242, 2243, 2244], "bonded_neighbours_Å": {"Si145": "H148 1.48, H147 1.48, H146 1.48, H149 1.48", "H146": "Si145 1.48"}, "loewdin_charges_e": {"Si145": 0.56, "H146": -0.08, "mean of all atoms": 0.05}, "homo_lumo_gap_eV": {"r²SCAN+rVV10": 8.81, "HSE06-D3(BJ)": 9.0}}, {"state": "the adsorbed complex", "is": "a minimum off the path, the lowest that was found with the gas whole, which may lie at another site", "energy_eV": -0.37, "lengths_Å": {"Si145–H146": 1.53, "H146–Ge11": 2.04, "Si145–Ge11": 3.17}, "stiff_vibrations_per_cm": [1898, 2234, 2257, 2266], "bonded_neighbours_Å": {"Ge11": "Ge23 2.48, Ge27 2.48, Ge12 2.58", "Si145": "H149 1.48, H148 1.48, H147 1.48, H146 1.53", "H146": "Si145 1.53"}, "loewdin_charges_e": {"Ge11": 0.18, "Si145": 0.62, "H146": -0.08, "mean of all atoms": 0.03}, "gap_eV": {"r²SCAN+rVV10": 0.64, "HSE06-D3(BJ)": 0.98}, "dipole_e_Å": 0.1}, {"state": "the path's start", "is": "a minimum", "energy_eV": -0.32, "lengths_Å": {"Si145–Ge12": 3.77, "H146–Ge11": 1.99, "Si145–H146": 1.53}}, {"state": "the saddle", "is": "a saddle", "energy_eV": 0.16, "lengths_Å": {"Si145–Ge12": 2.73, "H146–Ge11": 1.7, "Si145–H146": 1.74}, "angles_deg": {"H146–Si145–Ge12": 76, "Si145–H146–Ge11": 129}, "imaginary_wavenumber_per_cm": 242, "stiff_vibrations_per_cm": [1494, 2128, 2186, 2220], "bonded_neighbours_Å": {"Ge11": "H146 1.70, Ge23 2.48, Ge27 2.48, Ge12 2.52", "Ge12": "Ge24 2.50, Ge28 2.50, Ge11 2.52, Si145 2.73", "Si145": "H149 1.48, H148 1.48, H147 1.50, H146 1.74, Ge12 2.73", "H146": "Ge11 1.70, Si145 1.74"}, "loewdin_charges_e": {"Ge11": 0.13, "Ge12": -0.11, "Si145": 0.57, "H146": -0.06, "mean of all atoms": 0.03}, "gap_eV": {"r²SCAN+rVV10": 0.68, "HSE06-D3(BJ)": 1.02}, "dipole_e_Å": -0.05}, {"state": "the path's end", "is": "a minimum", "energy_eV": -1.55, "lengths_Å": {"Si145–Ge12": 2.37, "H146–Ge11": 1.54, "Si145–H146": 3.95}, "stiff_vibrations_per_cm": [2033, 2198, 2213, 2221], "bonded_neighbours_Å": {"Ge11": "H146 1.54, Ge23 2.48, Ge27 2.48, Ge12 2.51", "Ge12": "Si145 2.37, Ge24 2.48, Ge28 2.48, Ge11 2.51", "Si145": "H147 1.48, H148 1.48, H149 1.49, Ge12 2.37", "H146": "Ge11 1.54"}, "loewdin_charges_e": {"Ge11": 0.09, "Ge12": -0.01, "Si145": 0.44, "H146": -0.02, "mean of all atoms": 0.03}, "gap_eV": {"r²SCAN+rVV10": 0.65, "HSE06-D3(BJ)": 0.99}, "dipole_e_Å": -0.06}]}, "structures": {"about": "Positions in Å of the reacting groups and the atoms that hold them, with the vacuum along +z. The slab is periodic in its plane, so two bonded atoms may be printed a cell apart. The minima and saddles are r²SCAN+rVV10's.", "the path's start": "Ge11 9.07 8.12 14.88; Ge12 11.53 8.12 15.64; Ge23 8.23 5.96 14.01; Ge24 12.07 6.22 14.04; Ge27 8.23 10.28 14.01; Ge28 12.07 10.02 14.04; Si145 8.65 8.11 18.08; H146 8.13 8.12 16.64; H147 7.43 8.11 18.92; H148 9.45 6.88 18.25; H149 9.45 9.34 18.27", "the saddle": "Ge11 8.95 8.12 14.93; Ge12 11.42 8.12 15.42; Ge23 8.22 5.94 14.01; Ge24 12.08 6.16 14.01; Ge27 8.22 10.30 14.01; Ge28 12.08 10.09 14.01; Si145 10.11 7.96 17.81; H146 8.84 8.11 16.63; H147 8.91 7.87 18.69; H148 10.80 6.66 18.01; H149 10.83 9.16 18.28", "the path's end": "Ge11 8.83 8.12 15.18; Ge12 11.34 8.12 15.23; Ge23 8.25 6.00 14.04; Ge24 12.07 6.12 13.97; Ge27 8.25 10.24 14.04; Ge28 12.06 10.12 13.97; Si145 12.27 8.14 17.41; H146 8.40 8.12 16.66; H147 11.74 9.30 18.17; H148 11.93 6.89 18.13; H149 13.75 8.26 17.32"}, "run_times": ["relaxations with the learned potential PET-MAD and D3(BJ) (144 atoms): 37 s on 8 vCPUs (AMD EPYC).", "r²SCAN+rVV10 relaxation in our DFT code, with the learned potential PET-MAD choosing the steps, 5 runs (144 to 149 atoms): 68 to 529 s each on 16 vCPUs (AMD EPYC).", "r²SCAN+rVV10 single point in our DFT code, with a search for lower electronic states, 8 runs (144 to 149 atoms): 164 to 457 s each on 16 vCPUs (AMD EPYC, Intel Xeon).", "search for the step's paths with the learned potential PET-MAD and D3(BJ), 2 runs (149 to 163 atoms): 1,270 to 1,604 s each on 16 vCPUs (AMD EPYC, Intel Xeon).", "r²SCAN+rVV10 relaxation of a molecule in our DFT code, with the learned potential PET-MAD choosing the steps (5 atoms): 19 s on 8 vCPUs (AMD EPYC).", "r²SCAN+rVV10 single point of a molecule in our DFT code, with a search for lower electronic states (5 atoms): 20 s on 8 vCPUs (AMD EPYC).", "r²SCAN+rVV10 search for saddles and their ends in our DFT code, with the learned potential PET-MAD choosing the steps (149 atoms): 2,436 s on 16 vCPUs (AMD EPYC).", "rev-vdW-DF2 single point of a molecule in our DFT code, with a search for lower electronic states (5 atoms): 10 s on 8 vCPUs (AMD EPYC).", "RPBE single point of a molecule in our DFT code, with a search for lower electronic states (5 atoms): 6 s on 8 vCPUs (AMD EPYC).", "HSE06-D3(BJ) single point of a molecule in our DFT code, with a search for lower electronic states (5 atoms): 15 s on 8 vCPUs (AMD EPYC).", "rev-vdW-DF2 single point in our DFT code, with a search for lower electronic states (144 atoms): 136 s on 16 vCPUs (AMD EPYC).", "RPBE single point in our DFT code, with a search for lower electronic states (144 atoms): 146 s on 16 vCPUs (AMD EPYC).", "HSE06-D3(BJ) single point in our DFT code, with a search for lower electronic states (144 atoms): 35 s on one H200.", "rev-vdW-DF2 single points on 3 structures in our DFT code, with a search for lower electronic states (149 atoms): 771 s on 16 vCPUs (AMD EPYC).", "RPBE single points on 3 structures in our DFT code, with a search for lower electronic states (149 atoms): 683 s on 16 vCPUs (AMD EPYC).", "HSE06-D3(BJ) single points on 3 structures in our DFT code, with a search for lower electronic states (149 atoms): 103 s on one H200.", "r²SCAN+rVV10 force constants by finite differences in our DFT code, 4 runs (144 to 149 atoms): 790 to 2,955 s each on 16 vCPUs (AMD EPYC).", "r²SCAN+rVV10 force constants by finite differences in our DFT code (5 atoms): 48 s on 8 vCPUs (AMD EPYC)."]}